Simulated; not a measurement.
{"formula": "YZr2Nb", "space_group": "P4/mmm", "property": "Bader charges", "method": {"name": "r²SCAN, with Bader's analysis of the density", "program": "our DFT code", "known_error": "In our tests on over 100 crystals, our DFT code's and VASP's mean charges of an element differed by 0.01 e in the median, and by about 0.3 e at most, in perchlorates, where our DFT code's match a calculation with all the electrons."}, "notes": ["A Bader charge is not an oxidation state: in a salt it's usually smaller, and in an alloy it also counts how the atoms share the space.", "Our own script averages the atoms' charges, and gives any maximum of the density on a bond between two like atoms of a non-metal or metalloid to those atoms.", "Electrons between the atoms, as in an electride, count as an atom's unless the density has a maximum there."], "structure": {"cell": {"a": 3.591, "c": 7.468}, "sites": [["Y", "1a", 0, 0, 0], ["Zr", "2h", 0.5, 0.5, 0.2992], ["Nb", "1b", 0, 0, 0.5]], "relaxed_in": "r²SCAN", "starting_structure": "a calculated one from the Alexandria database"}, "values": {"mean_charges_e": {"Y": 1.01, "Zr": 0.01, "Nb": -1.04}, "mean_basin_volumes_Å3": {"Y": 20.9, "Zr": 24.7, "Nb": 26.0}}, "ground_state": {"method": "r²SCAN", "program": "our DFT code", "energy_above_hull_meV_per_atom": 140, "magnetic_order": "none"}, "run_times": {"this_property": ["Our DFT code, r²SCAN single point with Bader charges (4 atoms, 2,250 k-points): 31 s on 4 vCPUs (Intel Xeon)."]}}